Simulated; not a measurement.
{"material": "amorphous Si₆₃Sr₂₁K₁₆ oxide", "nominal_atomic_percent": {"K": 6.27, "O": 60.78, "Si": 24.71, "Sr": 8.24}, "how_its_cells_were_made": "The learned potential PET-MAD-S 1.6 cooled 6 melts of about 98 atoms (starting temperature 3800 to 4300 K) at 84 to 95 K/ps, with its pressure corrected to DFT's, to 45% of their starting temperature, and then to 300 K in a few ps. VASP, in r²SCAN+rVV10 without spin, then relaxed each glass's atoms and volume at 0 K. Springs kept the hot anions from pairing. So fast a quench leaves more disorder than a real glass has, and the composition may really crystallise or unmix.", "cell": "Number 3 of 6. One cell's values scatter about the glass's.", "atoms_in_the_cell": {"K": 6, "O": 59, "Si": 24, "Sr": 8}, "structure": {"method": "A learned potential's quench, last relaxed in r²SCAN+rVV10 by our DFT code.", "cubic_cell_side_angstrom": 11.44, "positions_angstrom": {"K": [[10.94, 4.94, 4.19], [4.31, 7.47, 9.04], [3.71, 1.22, 5.51], [1.35, 1.8, 1.68], [5.11, 0.87, 0.85], [4.96, 4.35, 7.44]], "O": [[2.22, 8.15, 7.27], [4.59, 1.44, 9.32], [1.75, 7.72, 1.93], [8.7, 8.95, 1.02], [1.13, 5.12, 1.67], [11.19, 1.61, 3.66], [7.84, 11.41, 4.89], [1.96, 1.3, 9.32], [10.37, 2.96, 5.89], [1.7, 7.92, 10.25], [3.27, 2.36, 11.44], [5.95, 5.91, 10.05], [0.14, 5.8, 10.83], [1.36, 10.46, 7.06], [2.84, 9.65, 0.36], [3.99, 10.19, 6.64], [3.04, 9.82, 9.09], [9.46, 8.58, 4.16], [6.37, 8.99, 8.99], [9.99, 5.8, 1.67], [6.89, 0.12, 9.12], [5.79, 7.42, 6.88], [8.67, 8.71, 6.8], [8.17, 4.64, 10.29], [6.58, 6.31, 4.6], [6.47, 2.97, 0.07], [3.12, 3.68, 9.12], [7.02, 5.64, 1.08], [6.61, 10.29, 11.42], [11.13, 0.49, 8.41], [10.87, 3.35, 9.29], [8.22, 7.18, 10.6], [0.84, 10.49, 10.3], [3.69, 5.86, 1.88], [1.45, 5.91, 6.42], [3.67, 9.37, 2.73], [10.63, 8.2, 10.67], [6.87, 1.9, 3.32], [5.93, 1.3, 6.95], [5.55, 11.0, 3.55], [0.13, 6.91, 8.45], [6.94, 2.69, 8.89], [8.86, 2.24, 10.79], [10.74, 3.58, 0.57], [11.18, 7.95, 6.07], [1.17, 10.31, 2.37], [5.33, 8.54, 4.59], [6.34, 8.92, 2.21], [8.67, 9.76, 9.99], [4.0, 6.28, 5.4], [11.25, 1.3, 10.95], [7.84, 11.1, 2.24], [1.07, 1.51, 6.24], [10.61, 0.18, 5.8], [2.78, 3.91, 5.59], [9.06, 6.43, 5.62], [1.91, 5.97, 3.91], [7.36, 4.68, 6.6], [8.32, 4.48, 4.05]], "Si": [[2.22, 6.19, 2.31], [7.04, 0.34, 3.58], [0.28, 7.18, 10.05], [10.43, 2.71, 10.63], [7.55, 3.11, 10.34], [0.86, 7.31, 7.03], [0.33, 0.2, 6.96], [0.59, 0.55, 9.77], [9.09, 8.5, 10.91], [2.61, 5.44, 5.27], [11.17, 5.15, 0.84], [2.26, 9.28, 1.89], [2.76, 9.71, 7.45], [11.13, 1.74, 5.23], [2.11, 9.5, 10.38], [6.01, 1.37, 8.53], [7.82, 5.39, 5.26], [9.56, 8.04, 5.67], [3.23, 2.25, 9.84], [7.07, 10.12, 9.82], [7.36, 9.85, 1.33], [7.26, 5.85, 10.96], [5.16, 9.43, 3.26], [5.38, 7.11, 5.4]], "Sr": [[7.72, 6.85, 8.09], [10.43, 10.62, 3.39], [8.15, 3.48, 1.91], [8.22, 6.98, 2.71], [7.95, 2.36, 5.85], [4.5, 4.54, 0.16], [1.06, 3.65, 7.66], [6.47, 10.01, 6.62]]}}, "density": {"method": "The volume that VASP's r²SCAN+rVV10 gave after the learned potential's quench.", "known_error": "It was 4% from the measured density (root mean square) in 45 oxide glasses and dense films.", "g_per_cm3": 2.83}, "thermal_conductivity": {"method": "Calculated by the harmonic theory of Allen and Feldman, in r²SCAN+rVV10 without spin, by our plane-wave PAW DFT code. That relaxed the cell's atoms again at its volume, to 0.003 eV/Å, and found its force constants by perturbation theory, at 500 eV and Γ. They were interpolated to 4×4×4 wavevectors, with the long-ranged forces of the Born charges. A mode's diffusivity sums its couplings to the others by the heat flux, and we gave that sum's delta function a Gaussian's standard deviation of 1.3 meV, which is four spacings of the lower half of the modes. The modes have Bose–Einstein statistics, and the structure is frozen at every temperature. Anharmonicity, the long free paths of sound waves, any electrons' heat and a film's interfaces are left out.", "known_error": "It usually reads low, and it failed its check on films. For about 55 bulk oxide glasses at room temperature, it gave a median 0.8 of the measured value, and 0.65 to 1.1 for eight in ten. About a quarter of those were measured as diffusivities, which we multiplied by our own heat capacities. For 19 oxide and nitride films the median was 0.8 too, but that range was 0.5 to 1.6, and it predicted the changes between one laboratory's films no better than assuming none. In–Zn and In–Ga–Zn oxides read 0.45 to 0.75, and no oxide of Hf or Zr could be checked. Other temperatures are nearly unchecked, and the cold values can be much lower still, as Si₃N₄'s was at 100 K.", "at_300_k_w_per_m_k": 0.647, "along_x_y_and_z_at_300_k_w_per_m_k": [0.674, 0.607, 0.659], "by_temperature_w_per_m_k": {"100 K": 0.386, "150 K": 0.49, "200 K": 0.56, "250 K": 0.609, "300 K": 0.647, "400 K": 0.699, "500 K": 0.732, "600 K": 0.753}}, "dielectric_response": {"method": "Perturbation theory in r²SCAN+rVV10 by our DFT code, on a shifted 2×2×2 mesh, with the ions' part from the harmonic modes at Γ. One soft mode can dominate that part in a cell.", "known_error": "These weren't themselves checked against measurements. In 356 oxide cells both constants were a median 2% above those of a method in VASP, whose static constant erred by about 25% against measured oxides. That one was 1.6 to 1.8 times too high for five of nine films with much La or Zr, and only 0.4 to 0.6 of the four highest measured constants, those of Nb₂O₅, SrTa₂O₆, LaLuO₃ and a bismuth borate.", "electronic_dielectric_constant": 2.38, "static_dielectric_constant": 6.85, "mean_born_charges_e": {"K": 1.18, "O": -1.69, "Si": 3.06, "Sr": 2.38}}, "run_times": ["r²SCAN+rVV10 relaxation, perturbation theory with a field and Allen–Feldman sums in our DFT code (97 atoms): 474 s on 16 vCPUs (AMD EPYC)."]}